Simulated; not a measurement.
{"formula": "Be2I3Cl", "space_group": "Cm", "property": "band gap", "method": {"name": "HSE06, without phonons or spin–orbit coupling, but for the values that name the coupling", "program": "dft"}, "notes": ["HSE06's band edges were sought on its k-mesh, at points where the ground state's bands lie at or near their edges, and where its own levels pointed to a narrower gap. So a place that symmetry doesn't fix is usually taken from those bands, and is only rough.", "The change that spin–orbit coupling makes to the gap is from HSE06 made self-consistent with it.", "Coordinates of k are in the reciprocal axes of the conventional cell."], "structure": {"cell": {"a": 12.636, "b": 5.789, "c": 5.901, "beta": 116.48}, "sites": [["Be", "4b", 0, 0.2386, 0], ["I", "2a", 0.1211, 0, 0.3602], ["I", "2a", 0.3755, 0, 0.094], ["I", "2a", 0.6159, 0, 0.8798], ["Cl", "2a", 0.9086, 0, 0.7325]], "relaxed_in": "r²SCAN+rVV10", "starting_structure": "a calculated one from the Open Quantum Materials Database"}, "values": {"band_gap_eV": 5.23, "gap_type": "indirect", "valence_top_at": "zone-boundary point k = (1, 0, −0.5)", "conduction_bottom_at": "near k = (1, 0.17, 0)", "least_direct_gap_eV": 5.44, "least_direct_gap_at": "Γ", "band_gap_with_spin_orbit_eV": 5.02, "least_direct_gap_with_spin_orbit_eV": 5.19}, "ground_state": {"method": "r²SCAN+rVV10", "program": "dft", "energy_above_hull_meV_per_atom": 29, "band_gap_eV": 4.62, "band_gap_with_spin_orbit_eV": 4.47, "magnetic_order": "none"}, "notes_on_the_results": {"on_the_method": {"known_error": "In our tests on ten ionic halides to which it gave 4 to 6 eV, HSE06 was 1.1 to 2.6 eV narrower than the measured band gap."}}, "run_times": {"this_property": ["HSE06 single point with band energies, 2 runs (6 atoms): 6 s (16 k-points, bands at 3 k-points) and 7 s (32 k-points, bands at 6 k-points) on 16 vCPUs (AMD EPYC).", "HSE06+SOC single point with band energies (6 atoms, 16 k-points, bands at 3 k-points): 90 s on 16 vCPUs (Intel Xeon).", "Together these used 27 vCPU-minutes."]}}